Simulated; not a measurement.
{"formula": "AuSe4S2Br2", "space_group": "P-1", "property": "refractive index and optical absorption", "method": {"name": "r²SCAN+rVV10 by independent particles, moved to HSE06's gap, without excitons, local fields, phonons or spin–orbit coupling", "program": "dft", "known_error": "We have no test on magnets, and in our tests on 54 other crystals with direct gaps over 1.2 eV, it missed the refractive index measured below the gap by 3% on average."}, "notes": ["Spin–orbit coupling, which is left out, may change the gap and this spectrum.", "The onsets share the error of HSE06's gap. We have no test on such magnets, and in our tests on 44 magnetic insulators of 3d metals HSE06 missed the measured gap by 0.7 eV on average.", "The remaining notes are on the crystal's structure and ground state.", "r²SCAN+rVV10 can choose the wrong magnetic order, or give one to a crystal that really has none."], "caution": "Some of these results are doubtful; see the notes after them.", "values": {"refractive_index_at_long_wavelengths": 3.03, "electronic_permittivity": 9.16, "refractive_index_at_589_nm": 3.18, "refractive_index_at_589_nm_by_polarisation": {"nearly perpendicular to the bc plane": 2.72, "at 34° from b": 3.2, "at 12° from c": 3.58}, "birefringence_at_long_wavelengths": 0.795, "birefringence_at_589_nm": 0.857, "abbe_number": null, "onset_of_direct_absorption_at_1_per_μm_eV": 1.11, "onset_above_band_gap_eV": 0.12, "onset_of_direct_absorption_at_10_per_μm_eV": 1.11, "direct_absorption_at_589_nm_per_μm": 14, "efficiency_of_an_ideal_solar_cell_0.5_μm_thick_by_direct_absorption_percent": 19.0}, "structure": {"cell": {"a": 4.321, "b": 7.555, "c": 7.897, "alpha": 67.32, "beta": 88.76, "gamma": 84.13}, "sites": [["Au", "1a", 0, 0, 0], ["Se", "2i", 0.0783, 0.5231, 0.7575], ["Se", "2i", 0.1671, 0.7238, 0.2973], ["S", "2i", 0.1283, 0.2312, 0.4818], ["Br", "2i", 0.4271, 0.8264, 0.8612]], "relaxed_in": "r²SCAN+rVV10", "starting_structure": "a calculated one, made by putting other elements into a structure from the Materials Project or the Crystallography Open Database and relaxing it with the learned potential PET-OMat"}, "ground_state": {"method": "r²SCAN+rVV10", "program": "dft", "energy_above_hull_meV_per_atom": 51, "magnetic_order": "antiferromagnetic"}, "notes_on_the_results": {"notes": ["Every transition is moved up by 0.62 eV, which makes the least direct gap 1.11 eV, as in HSE06. The band gap in HSE06 is 0.98 eV, and without phonons nothing is absorbed between the two.", "The transition across r²SCAN+rVV10's least direct gap is weak: its Kane energy 2|p|²/m is 0.38 eV, as a mean over polarisations. The first transition at that point whose mean Kane energy is 1 eV or more lies 1.95 eV higher. But absorption is strong just above that gap, so the transition across the least direct gap doesn't describe the edge.", "Up to 8 eV, the mean ε₂, smoothed by 0.1 eV, has peaks of 3.6 at 2.2 eV, 9.1 at 3.7 eV and 6.4 at 5.4 eV.", "Light of 589 nm lies above the direct gap, so the index there is the real part of a complex one, which we haven't tested and which can change fast with the wavelength. The mean index doesn't rise from 656 nm to 486, where it is 3.10 and 3.01, so it has no Abbe number.", "Sunlight (AM1.5G) offers 49.1 mA/cm² above the band gap of 0.98 eV, of which a film 500 nm thick on a mirror, with no reflection at its front, absorbs 30.3 by direct transitions. With only the radiative loss of a perfect absorber with that gap, a film's efficiency would be 19.0%. That is as uncertain as the absorption near the edge.", "The shift exceeds the gap that it corrects, so the strength of the absorption near the edge is uncertain. Where that absorption is strong, the index is uncertain too, even at long wavelengths. In a magnet one shift for all transitions is crude, and those within an ion's own shell, which colour many such crystals, are missing. Local fields would lower the index and the absorption most for light polarised perpendicular to its chains. If p, d or f levels of Au form a band edge, spin–orbit coupling mixes them, which can brighten a weak or forbidden transition, though not one that parity forbids.", "The remaining notes are on the crystal's structure and ground state.", "The crystal's relaxation moved far from the starting structure.", "In r²SCAN+rVV10, a gap as narrow as this crystal's is often half the real one, or less."]}, "run_times": {"this_property": ["HSE06 single point with band energies (18 atoms, 20 k-points, bands at 11 k-points, spin-polarised): 2.6 min on 16 vCPUs (Intel Xeon).", "r²SCAN+rVV10 single point with independent-particle optics (18 atoms, 100 k-points, 50-point k-mesh for the optics, 195 bands, k·p interpolation between the k-points, spin-polarised): 2.1 min on 16 vCPUs (Intel Xeon).", "r²SCAN+rVV10 single point with independent-particle optics (18 atoms, 100 k-points, 1 k-point for the optics, 23 empty bands, spin-polarised): 2.0 min on 16 vCPUs (Intel Xeon).", "Together these used 1.8 vCPU-hours."]}}